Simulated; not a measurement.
{"series": "A molecule breaks one of a surface atom's bonds (the proton's relay: none; the surface: Si(100)-(2×1), with one H on each dimer atom; the site: 1; the bond: to *Si (a back bond); the atom's end groups: I; the atom's bonds to the solid: 3)", "what_changes": "the etchant", "about": "These values are gathered from the members' own records, and the series may have further members that aren't given here. A pair of members is compared in the methods that have both. The methods disagree on it if two put it in opposite orders, each by more than any stated margin, and it's otherwise too close to tell if one is within that margin. Signs are counted likewise. A percentage is null where the mean size is within the margin. Agreement between methods doesn't show that they're right.", "quantities": [{"quantity": "the barrier from the lowest earlier minimum on the surface to the saddle, in eV", "methods_and_checks": ["Plane-wave PAW DFT on slabs in VASP 6.6.1, with no zero-point terms. A learned potential proposed the structures, r²SCAN+rVV10 converged them, and any other method is a single point on those. Where 17 saddles from the same search were set against experiments, mostly for small molecules on silicon and metals, r²SCAN+rVV10's energy from the gas was off by 0.38 eV on average (70% of their mean size), and too low in 16. Against seven measured activation energies of eliminations from silanes, halodisilanes and germanes in the gas, r²SCAN+rVV10 with zero-point terms was off by 0.18 eV on average (8%), and missed our mark on the changes between like reactions (0.28 eV off, or about 100% of their mean size). On those molecules ωB97M-V (7%) and CCSD(T) (5%) met our marks. The highest step of one atom's removal didn't predict the measured activation energies of eight whole etches of Si and SiO₂, and missed our mark. Three of those, all by halogens or their atoms, had a stage for which no path to a stable product was found, and the other five were off by 0.8 eV on average (about 80%). These checks, and any counts of repeated searches, are from calculations in our DFT code, another code. The quickest 26 of 28 steps that were searched afresh in both codes had the same sort of outcome, though in one a search found only a part of the path. Their r²SCAN+rVV10 barriers and other energies differed by a mean 0.018 eV (under 2%), and by at most 0.05 eV but for two reaction energies (0.13 and 0.28 eV), whose searches probably found different products. The other 2 weren't compared. RPBE has no dispersion term, so can put a state that dispersion binds, as it does a large adsorbed molecule, far too high. The methods' agreement is therefore also counted without it. A value “on a cluster” is a hybrid's on the slab, corrected to the named method on a cluster that is cut from it, and so isn't independent of that hybrid's."], "members": [{"member": "HI", "note": "Its own record lists a doubt. ", "r²SCAN+rVV10": 1.23, "HSE06-D3(BJ)": 1.23, "rev-vdW-DF2": 1.11, "RPBE": 1.69, "ωB97M-V on a cluster": 1.28}, {"member": "I₂", "note": "Its own record lists a doubt.", "r²SCAN+rVV10": 1.54, "HSE06-D3(BJ)": 1.6, "rev-vdW-DF2": 1.46, "RPBE": 1.75, "ωB97M-V on a cluster": 1.68}], "agreement": {"margin": 0.03, "all methods but RPBE and ωB97M-V on a cluster": {"on_each_member's_sign": {"agree": 2, "disagree": 0}, "on_each_pair's_order": {"agree": 1, "disagree": 0}}, "all methods": {"on_each_member's_sign": {"agree": 2, "disagree": 0}, "on_each_pair's_order": {"agree": 1, "disagree": 0}}, "HSE06-D3(BJ) against r²SCAN+rVV10": {"on_each_member's_sign": {"agree": 2, "disagree": 0}, "on_each_pair's_order": {"agree": 1, "disagree": 0}, "mean_difference": 0.03, "mean_absolute_difference_as_percent_of_the_mean_size": 2.2, "mean_absolute_difference_in_changes_between_members_as_percent_of_their_mean_size": 19.4}, "rev-vdW-DF2 against r²SCAN+rVV10": {"on_each_member's_sign": {"agree": 2, "disagree": 0}, "on_each_pair's_order": {"agree": 1, "disagree": 0}, "mean_difference": -0.1, "mean_absolute_difference_as_percent_of_the_mean_size": 7.2, "mean_absolute_difference_in_changes_between_members_as_percent_of_their_mean_size": 12.9}, "RPBE against r²SCAN+rVV10": {"on_each_member's_sign": {"agree": 2, "disagree": 0}, "on_each_pair's_order": {"agree": 1, "disagree": 0}, "mean_difference": 0.335, "mean_absolute_difference_as_percent_of_the_mean_size": 24.2, "mean_absolute_difference_in_changes_between_members_as_percent_of_their_mean_size": 80.6}, "ωB97M-V on a cluster against r²SCAN+rVV10": {"on_each_member's_sign": {"agree": 2, "disagree": 0}, "on_each_pair's_order": {"agree": 1, "disagree": 0}, "mean_difference": 0.095, "mean_absolute_difference_as_percent_of_the_mean_size": 6.9, "mean_absolute_difference_in_changes_between_members_as_percent_of_their_mean_size": 29.0}}}, {"quantity": "the largest rise on the whole way from the reactants to the products, any desorption included, in eV", "methods_and_checks": ["Plane-wave PAW DFT on slabs in VASP 6.6.1, with no zero-point terms. A learned potential proposed the structures, r²SCAN+rVV10 converged them, and any other method is a single point on those. Where 17 saddles from the same search were set against experiments, mostly for small molecules on silicon and metals, r²SCAN+rVV10's energy from the gas was off by 0.38 eV on average (70% of their mean size), and too low in 16. Against seven measured activation energies of eliminations from silanes, halodisilanes and germanes in the gas, r²SCAN+rVV10 with zero-point terms was off by 0.18 eV on average (8%), and missed our mark on the changes between like reactions (0.28 eV off, or about 100% of their mean size). On those molecules ωB97M-V (7%) and CCSD(T) (5%) met our marks. The highest step of one atom's removal didn't predict the measured activation energies of eight whole etches of Si and SiO₂, and missed our mark. Three of those, all by halogens or their atoms, had a stage for which no path to a stable product was found, and the other five were off by 0.8 eV on average (about 80%). These checks, and any counts of repeated searches, are from calculations in our DFT code, another code. The quickest 26 of 28 steps that were searched afresh in both codes had the same sort of outcome, though in one a search found only a part of the path. Their r²SCAN+rVV10 barriers and other energies differed by a mean 0.018 eV (under 2%), and by at most 0.05 eV but for two reaction energies (0.13 and 0.28 eV), whose searches probably found different products. The other 2 weren't compared. RPBE has no dispersion term, so can put a state that dispersion binds, as it does a large adsorbed molecule, far too high. The methods' agreement is therefore also counted without it. A value “on a cluster” is a hybrid's on the slab, corrected to the named method on a cluster that is cut from it, and so isn't independent of that hybrid's."], "members": [{"member": "HI", "note": "Its own record lists a doubt. ", "r²SCAN+rVV10": 1.23, "HSE06-D3(BJ)": 1.23, "rev-vdW-DF2": 1.11, "RPBE": 1.72, "ωB97M-V on a cluster": 1.28}, {"member": "I₂", "note": "Its own record lists a doubt.", "r²SCAN+rVV10": 1.54, "HSE06-D3(BJ)": 1.6, "rev-vdW-DF2": 1.46, "RPBE": 1.92, "ωB97M-V on a cluster": 1.68}], "agreement": {"margin": 0.03, "all methods but RPBE and ωB97M-V on a cluster": {"on_each_member's_sign": {"agree": 2, "disagree": 0}, "on_each_pair's_order": {"agree": 1, "disagree": 0}}, "all methods": {"on_each_member's_sign": {"agree": 2, "disagree": 0}, "on_each_pair's_order": {"agree": 1, "disagree": 0}}, "HSE06-D3(BJ) against r²SCAN+rVV10": {"on_each_member's_sign": {"agree": 2, "disagree": 0}, "on_each_pair's_order": {"agree": 1, "disagree": 0}, "mean_difference": 0.03, "mean_absolute_difference_as_percent_of_the_mean_size": 2.2, "mean_absolute_difference_in_changes_between_members_as_percent_of_their_mean_size": 19.4}, "rev-vdW-DF2 against r²SCAN+rVV10": {"on_each_member's_sign": {"agree": 2, "disagree": 0}, "on_each_pair's_order": {"agree": 1, "disagree": 0}, "mean_difference": -0.1, "mean_absolute_difference_as_percent_of_the_mean_size": 7.2, "mean_absolute_difference_in_changes_between_members_as_percent_of_their_mean_size": 12.9}, "RPBE against r²SCAN+rVV10": {"on_each_member's_sign": {"agree": 2, "disagree": 0}, "on_each_pair's_order": {"agree": 1, "disagree": 0}, "mean_difference": 0.435, "mean_absolute_difference_as_percent_of_the_mean_size": 31.4, "mean_absolute_difference_in_changes_between_members_as_percent_of_their_mean_size": 35.5}, "ωB97M-V on a cluster against r²SCAN+rVV10": {"on_each_member's_sign": {"agree": 2, "disagree": 0}, "on_each_pair's_order": {"agree": 1, "disagree": 0}, "mean_difference": 0.095, "mean_absolute_difference_as_percent_of_the_mean_size": 6.9, "mean_absolute_difference_in_changes_between_members_as_percent_of_their_mean_size": 29.0}}}, {"quantity": "the saddle's energy from the gas, in eV", "methods_and_checks": ["Plane-wave PAW DFT on slabs in VASP 6.6.1, with no zero-point terms. A learned potential proposed the structures, r²SCAN+rVV10 converged them, and any other method is a single point on those. Where 17 saddles from the same search were set against experiments, mostly for small molecules on silicon and metals, r²SCAN+rVV10's energy from the gas was off by 0.38 eV on average (70% of their mean size), and too low in 16. Against seven measured activation energies of eliminations from silanes, halodisilanes and germanes in the gas, r²SCAN+rVV10 with zero-point terms was off by 0.18 eV on average (8%), and missed our mark on the changes between like reactions (0.28 eV off, or about 100% of their mean size). On those molecules ωB97M-V (7%) and CCSD(T) (5%) met our marks. The highest step of one atom's removal didn't predict the measured activation energies of eight whole etches of Si and SiO₂, and missed our mark. Three of those, all by halogens or their atoms, had a stage for which no path to a stable product was found, and the other five were off by 0.8 eV on average (about 80%). These checks, and any counts of repeated searches, are from calculations in our DFT code, another code. The quickest 26 of 28 steps that were searched afresh in both codes had the same sort of outcome, though in one a search found only a part of the path. Their r²SCAN+rVV10 barriers and other energies differed by a mean 0.018 eV (under 2%), and by at most 0.05 eV but for two reaction energies (0.13 and 0.28 eV), whose searches probably found different products. The other 2 weren't compared. RPBE has no dispersion term, so can put a state that dispersion binds, as it does a large adsorbed molecule, far too high. The methods' agreement is therefore also counted without it. A value “on a cluster” is a hybrid's on the slab, corrected to the named method on a cluster that is cut from it, and so isn't independent of that hybrid's."], "members": [{"member": "HI", "note": "Its own record lists a doubt. ", "r²SCAN+rVV10": 1.06, "HSE06-D3(BJ)": 0.95, "rev-vdW-DF2": 0.9, "RPBE": 1.72, "ωB97M-V on a cluster": 1.07}, {"member": "I₂", "note": "Its own record lists a doubt.", "r²SCAN+rVV10": 1.13, "HSE06-D3(BJ)": 1.01, "rev-vdW-DF2": 0.99, "RPBE": 1.92, "ωB97M-V on a cluster": 1.23}], "agreement": {"margin": 0.03, "all methods but RPBE and ωB97M-V on a cluster": {"on_each_member's_sign": {"agree": 2, "disagree": 0}, "on_each_pair's_order": {"agree": 1, "disagree": 0}}, "all methods": {"on_each_member's_sign": {"agree": 2, "disagree": 0}, "on_each_pair's_order": {"agree": 1, "disagree": 0}}, "HSE06-D3(BJ) against r²SCAN+rVV10": {"on_each_member's_sign": {"agree": 2, "disagree": 0}, "on_each_pair's_order": {"agree": 1, "disagree": 0}, "mean_difference": -0.115, "mean_absolute_difference_as_percent_of_the_mean_size": 10.5, "mean_absolute_difference_in_changes_between_members_as_percent_of_their_mean_size": 14.3}, "rev-vdW-DF2 against r²SCAN+rVV10": {"on_each_member's_sign": {"agree": 2, "disagree": 0}, "on_each_pair's_order": {"agree": 1, "disagree": 0}, "mean_difference": -0.15, "mean_absolute_difference_as_percent_of_the_mean_size": 13.7, "mean_absolute_difference_in_changes_between_members_as_percent_of_their_mean_size": 28.6}, "RPBE against r²SCAN+rVV10": {"on_each_member's_sign": {"agree": 2, "disagree": 0}, "on_each_pair's_order": {"agree": 1, "disagree": 0}, "mean_difference": 0.725, "mean_absolute_difference_as_percent_of_the_mean_size": 66.2, "mean_absolute_difference_in_changes_between_members_as_percent_of_their_mean_size": 185.7}, "ωB97M-V on a cluster against r²SCAN+rVV10": {"on_each_member's_sign": {"agree": 2, "disagree": 0}, "on_each_pair's_order": {"agree": 1, "disagree": 0}, "mean_difference": 0.055, "mean_absolute_difference_as_percent_of_the_mean_size": 5.0, "mean_absolute_difference_in_changes_between_members_as_percent_of_their_mean_size": 128.6}}}, {"quantity": "the adsorption energy, in eV", "methods_and_checks": ["Plane-wave PAW DFT on slabs in VASP 6.6.1, with no zero-point terms. A learned potential proposed the structures, r²SCAN+rVV10 converged them, and any other method is a single point on those. Where 17 saddles from the same search were set against experiments, mostly for small molecules on silicon and metals, r²SCAN+rVV10's energy from the gas was off by 0.38 eV on average (70% of their mean size), and too low in 16. Against seven measured activation energies of eliminations from silanes, halodisilanes and germanes in the gas, r²SCAN+rVV10 with zero-point terms was off by 0.18 eV on average (8%), and missed our mark on the changes between like reactions (0.28 eV off, or about 100% of their mean size). On those molecules ωB97M-V (7%) and CCSD(T) (5%) met our marks. The highest step of one atom's removal didn't predict the measured activation energies of eight whole etches of Si and SiO₂, and missed our mark. Three of those, all by halogens or their atoms, had a stage for which no path to a stable product was found, and the other five were off by 0.8 eV on average (about 80%). These checks, and any counts of repeated searches, are from calculations in our DFT code, another code. The quickest 26 of 28 steps that were searched afresh in both codes had the same sort of outcome, though in one a search found only a part of the path. Their r²SCAN+rVV10 barriers and other energies differed by a mean 0.018 eV (under 2%), and by at most 0.05 eV but for two reaction energies (0.13 and 0.28 eV), whose searches probably found different products. The other 2 weren't compared. RPBE has no dispersion term, so can put a state that dispersion binds, as it does a large adsorbed molecule, far too high. The methods' agreement is therefore also counted without it. A value “on a cluster” is a hybrid's on the slab, corrected to the named method on a cluster that is cut from it, and so isn't independent of that hybrid's."], "members": [{"member": "HI", "note": "Its own record lists a doubt.", "r²SCAN+rVV10": -0.18, "HSE06-D3(BJ)": -0.28, "rev-vdW-DF2": -0.21, "RPBE": 0.03, "ωB97M-V on a cluster": -0.21}, {"member": "I₂", "note": "Its own record lists a doubt.", "r²SCAN+rVV10": -0.4, "HSE06-D3(BJ)": -0.59, "rev-vdW-DF2": -0.46, "RPBE": 0.18, "ωB97M-V on a cluster": -0.45}], "agreement": {"margin": 0.03, "all methods but RPBE and ωB97M-V on a cluster": {"on_each_member's_sign": {"agree": 2, "disagree": 0}, "on_each_pair's_order": {"agree": 1, "disagree": 0}}, "all methods": {"on_each_member's_sign": {"agree": 0, "disagree": 1, "too_close_to_tell": 1}, "on_each_pair's_order": {"agree": 0, "disagree": 1}}, "HSE06-D3(BJ) against r²SCAN+rVV10": {"on_each_member's_sign": {"agree": 2, "disagree": 0}, "on_each_pair's_order": {"agree": 1, "disagree": 0}, "mean_difference": -0.145, "mean_absolute_difference_as_percent_of_the_mean_size": 50.0, "mean_absolute_difference_in_changes_between_members_as_percent_of_their_mean_size": 40.9}, "rev-vdW-DF2 against r²SCAN+rVV10": {"on_each_member's_sign": {"agree": 2, "disagree": 0}, "on_each_pair's_order": {"agree": 1, "disagree": 0}, "mean_difference": -0.045, "mean_absolute_difference_as_percent_of_the_mean_size": 15.5, "mean_absolute_difference_in_changes_between_members_as_percent_of_their_mean_size": 13.6}, "RPBE against r²SCAN+rVV10": {"on_each_member's_sign": {"agree": 0, "disagree": 1, "too_close_to_tell": 1}, "on_each_pair's_order": {"agree": 0, "disagree": 1}, "mean_difference": 0.395, "mean_absolute_difference_as_percent_of_the_mean_size": 136.2, "mean_absolute_difference_in_changes_between_members_as_percent_of_their_mean_size": 168.2}, "ωB97M-V on a cluster against r²SCAN+rVV10": {"on_each_member's_sign": {"agree": 2, "disagree": 0}, "on_each_pair's_order": {"agree": 1, "disagree": 0}, "mean_difference": -0.04, "mean_absolute_difference_as_percent_of_the_mean_size": 13.8, "mean_absolute_difference_in_changes_between_members_as_percent_of_their_mean_size": 9.1}}}, {"quantity": "the reaction energy, in eV", "methods_and_checks": ["Plane-wave PAW DFT on slabs in VASP 6.6.1, with no zero-point terms. A learned potential proposed the structures, r²SCAN+rVV10 converged them, and any other method is a single point on those. Where 17 saddles from the same search were set against experiments, mostly for small molecules on silicon and metals, r²SCAN+rVV10's energy from the gas was off by 0.38 eV on average (70% of their mean size), and too low in 16. Against seven measured activation energies of eliminations from silanes, halodisilanes and germanes in the gas, r²SCAN+rVV10 with zero-point terms was off by 0.18 eV on average (8%), and missed our mark on the changes between like reactions (0.28 eV off, or about 100% of their mean size). On those molecules ωB97M-V (7%) and CCSD(T) (5%) met our marks. The highest step of one atom's removal didn't predict the measured activation energies of eight whole etches of Si and SiO₂, and missed our mark. Three of those, all by halogens or their atoms, had a stage for which no path to a stable product was found, and the other five were off by 0.8 eV on average (about 80%). These checks, and any counts of repeated searches, are from calculations in our DFT code, another code. The quickest 26 of 28 steps that were searched afresh in both codes had the same sort of outcome, though in one a search found only a part of the path. Their r²SCAN+rVV10 barriers and other energies differed by a mean 0.018 eV (under 2%), and by at most 0.05 eV but for two reaction energies (0.13 and 0.28 eV), whose searches probably found different products. The other 2 weren't compared. RPBE has no dispersion term, so can put a state that dispersion binds, as it does a large adsorbed molecule, far too high. The methods' agreement is therefore also counted without it. A value “on a cluster” is a hybrid's on the slab, corrected to the named method on a cluster that is cut from it, and so isn't independent of that hybrid's."], "members": [{"member": "HI", "note": "Its own record lists a doubt.", "r²SCAN+rVV10": 0.12, "HSE06-D3(BJ)": 0.0, "rev-vdW-DF2": 0.05, "RPBE": 0.73, "ωB97M-V on a cluster": 0.0}, {"member": "I₂", "note": "Its own record lists a doubt.", "r²SCAN+rVV10": 0.56, "HSE06-D3(BJ)": 0.25, "rev-vdW-DF2": 0.36, "RPBE": 1.64, "ωB97M-V on a cluster": 0.29}], "agreement": {"margin": 0.03, "all methods but RPBE and ωB97M-V on a cluster": {"on_each_member's_sign": {"agree": 1, "disagree": 0, "too_close_to_tell": 1}, "on_each_pair's_order": {"agree": 1, "disagree": 0}}, "all methods": {"on_each_member's_sign": {"agree": 1, "disagree": 0, "too_close_to_tell": 1}, "on_each_pair's_order": {"agree": 1, "disagree": 0}}, "HSE06-D3(BJ) against r²SCAN+rVV10": {"on_each_member's_sign": {"agree": 1, "disagree": 0, "too_close_to_tell": 1}, "on_each_pair's_order": {"agree": 1, "disagree": 0}, "mean_difference": -0.215, "mean_absolute_difference_as_percent_of_the_mean_size": 63.2, "mean_absolute_difference_in_changes_between_members_as_percent_of_their_mean_size": 43.2}, "rev-vdW-DF2 against r²SCAN+rVV10": {"on_each_member's_sign": {"agree": 2, "disagree": 0}, "on_each_pair's_order": {"agree": 1, "disagree": 0}, "mean_difference": -0.135, "mean_absolute_difference_as_percent_of_the_mean_size": 39.7, "mean_absolute_difference_in_changes_between_members_as_percent_of_their_mean_size": 29.5}, "RPBE against r²SCAN+rVV10": {"on_each_member's_sign": {"agree": 2, "disagree": 0}, "on_each_pair's_order": {"agree": 1, "disagree": 0}, "mean_difference": 0.845, "mean_absolute_difference_as_percent_of_the_mean_size": 248.5, "mean_absolute_difference_in_changes_between_members_as_percent_of_their_mean_size": 106.8}, "ωB97M-V on a cluster against r²SCAN+rVV10": {"on_each_member's_sign": {"agree": 1, "disagree": 0, "too_close_to_tell": 1}, "on_each_pair's_order": {"agree": 1, "disagree": 0}, "mean_difference": -0.195, "mean_absolute_difference_as_percent_of_the_mean_size": 57.4, "mean_absolute_difference_in_changes_between_members_as_percent_of_their_mean_size": 34.1}}}]}